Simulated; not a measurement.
{"material": "amorphous Si₇₉Al₂₁ oxynitride with 62% N", "family": "silicate glasses and oxynitrides", "design": {"base": "Si", "second": "Al", "second_percent": 21, "third": null, "third_percent": 0, "fourth": null, "fourth_percent": 0, "nitrogen": 62}, "nominal_atomic_percent": {"Al": 8.58, "N": 36.66, "O": 22.47, "Si": 32.29}, "method": "One cell of this glass, which learned potentials quenched from the melt and DFT then relaxed. One cell's values scatter about the glass's. Springs kept the hot anions from pairing. So fast a quench leaves more disorder than a real glass has, and the composition may really crystallise or unmix. VASP then calculated the cells in r²SCAN+rVV10 at one k-point, without spin. A cell counts as relaxed if no force is over 0.15 eV/Å. A learned potential proposes how the ions follow a strain or a field, and directions in which it slides are pinned. That can leave one cell's modulus a fifth too high. The moduli are Voigt's averages, an upper bound. Neighbours are counted within 1.32 times the cation's usual distance to its three nearest anions, and their means are over the cations. The mean bond length averages each kind of bond's median. The formation energy is from the elements' crystals and molecules, whose runs had their own cutoff and k-meshes, with no correction. The electrons' responses are plain r²SCAN's. The spectrum is of independent electrons on a finer mesh, with the empty bands raised by HSE06's shift. Tauc's line is fitted where α is 30,000 to 200,000 per cm, and no gap is given where it ends well below the cells' lowest transitions. The index is at 633 nm, from ε∞ in a finite field, with that spectrum's dispersion.", "check_against_measurements": {"summary": "Against measurements on dense films and bulk glasses of oxides and oxynitrides, this method's mean error, and its root-mean-square error in a change, were: density 1% low and 5% (45 cases); Young's modulus 18% low and 21% (29 cases); index 1% high and 3% (34 cases); dielectric constant κ 3% low and 37% (76 cases); Tauc gap 13% low and 23% (31 cases, and 1 with no value). Over amorphous materials of all sorts, they were 1% high and 2% for 50 bond lengths, and 1% high and 13% for 53 coordination numbers. No formation energy or thermal conductivity was compared.", "properties": {"density": {"bar": "met", "least_change_taken_as_resolved": "12%"}, "Young's modulus": {"bar": "missed, with an error in a change of 21% (23% among films), against a bar of 11% and 64% for predicting no change", "least_change_taken_as_resolved": "26%"}, "refractive index": {"bar": "missed, with an error in a change of 4.1% among films, against a bar of 3.5% and 19% for predicting no change", "least_change_taken_as_resolved": "7%"}, "dielectric constant κ": {"bar": "missed, with an error in a change of 37% (45% among films), against a bar of 15% and 90% for predicting no change", "least_change_taken_as_resolved": "45%"}, "Tauc gap": {"bar": "missed, with an error in a change of 23%, against a bar of 9% and 39% for predicting no change", "least_change_taken_as_resolved": "26%"}, "mean bond length": {"bar": "missed, with an error in a change of 2.7% among films, against a bar of 2% and 22% for predicting no change", "least_change_taken_as_resolved": "4%"}, "mean coordination number": {"bar": "missed, with an error in a change of 13% (15% among films), against a bar of 10% and 69% for predicting no change", "least_change_taken_as_resolved": "17%"}}}, "atoms_in_the_cell": {"Al": 8, "N": 36, "O": 22, "Si": 32}, "density_g_per_cm3": 2.847, "youngs_modulus_gpa": 171.593, "mean_coordination": 4.1, "mean_bond_length_angstrom": 1.74, "formation_energy_ev_per_atom": -1.742, "bulk_modulus_gpa": 118.214, "shear_modulus_gpa": 68.196, "failures": [], "structure_from_the_learned_potential": {"cubic_cell_side_angstrom": 10.492, "positions_angstrom": {"Al": [[0.889, 10.014, 4.742], [5.492, 1.11, 5.813], [2.217, 9.218, 7.712], [1.565, 8.072, 0.182], [9.171, 1.411, 7.717], [6.679, 2.465, 8.291], [4.214, 6.458, 6.888], [1.402, 1.27, 6.72]], "N": [[6.54, 9.573, 8.539], [1.494, 3.123, 6.562], [0.423, 6.316, 2.896], [6.911, 0.312, 0.775], [0.539, 5.55, 7.709], [9.482, 0.751, 1.322], [1.026, 3.438, 3.819], [7.193, 8.081, 6.48], [2.406, 1.02, 8.34], [5.599, 6.801, 8.412], [9.066, 9.956, 7.622], [5.277, 6.602, 5.347], [3.961, 9.428, 8.237], [9.119, 8.387, 2.266], [4.733, 7.752, 3.143], [2.67, 6.005, 3.843], [2.011, 3.731, 9.277], [9.498, 9.912, 4.519], [1.945, 6.426, 9.904], [0.737, 9.543, 0.823], [3.484, 4.783, 7.194], [10.007, 1.669, 5.902], [7.915, 1.526, 9.336], [8.393, 5.704, 1.742], [8.834, 7.176, 8.534], [5.029, 8.69, 0.211], [4.961, 2.919, 5.439], [5.012, 1.71, 7.628], [7.966, 5.375, 7.165], [4.515, 10.066, 2.244], [7.279, 0.536, 6.014], [7.989, 3.132, 1.422], [0.828, 8.41, 8.766], [6.812, 9.0, 3.988], [2.588, 7.773, 1.649], [8.802, 9.256, 10.097]], "O": [[5.666, 4.007, 8.218], [7.904, 2.878, 7.034], [7.485, 4.082, 4.466], [6.01, 2.491, 3.04], [4.7, 10.29, 4.96], [8.378, 1.787, 3.77], [1.617, 8.631, 4.079], [1.259, 9.946, 6.484], [1.349, 0.878, 2.74], [0.074, 1.859, 8.618], [9.177, 4.62, 9.677], [2.006, 1.093, 4.959], [4.499, 0.874, 10.184], [3.476, 2.574, 3.17], [9.694, 4.366, 5.568], [6.747, 4.99, 10.242], [4.157, 5.056, 10.284], [2.657, 7.354, 7.298], [2.064, 4.556, 1.496], [1.508, 1.757, 0.401], [4.943, 4.829, 3.303], [8.33, 7.117, 4.232]], "Si": [[8.146, 4.167, 5.979], [2.502, 4.916, 10.454], [4.803, 3.284, 3.775], [5.183, 9.42, 3.682], [9.27, 6.691, 2.615], [7.498, 9.671, 7.036], [5.275, 10.399, 0.782], [9.603, 8.728, 8.689], [8.742, 0.841, 5.046], [1.442, 6.839, 8.363], [7.537, 10.296, 9.706], [0.283, 3.197, 5.399], [7.544, 3.021, 3.153], [7.368, 6.887, 7.66], [9.378, 5.545, 8.319], [1.842, 4.312, 7.644], [4.518, 3.403, 6.994], [4.122, 8.395, 1.681], [6.715, 7.543, 4.952], [2.038, 2.044, 3.631], [9.551, 9.496, 1.072], [8.125, 1.59, 0.712], [5.455, 5.253, 9.376], [0.715, 0.671, 1.267], [4.367, 6.249, 3.876], [1.817, 7.377, 3.139], [5.209, 8.547, 9.006], [8.482, 8.838, 3.742], [1.51, 4.933, 3.022], [8.154, 4.665, 0.546], [4.024, 0.634, 8.624], [1.499, 2.101, 9.326]]}}, "structure_relaxed_by_dft": {"cubic_cell_side_angstrom": 10.475, "positions_angstrom": {"Al": [[0.912, 10.013, 4.702], [5.473, 1.103, 5.801], [2.209, 9.196, 7.68], [1.576, 8.059, 0.174], [9.154, 1.426, 7.713], [6.666, 2.451, 8.269], [4.206, 6.452, 6.863], [1.399, 1.257, 6.705]], "N": [[6.521, 9.557, 8.509], [1.499, 3.116, 6.555], [0.423, 6.293, 2.903], [6.884, 0.301, 0.777], [0.538, 5.545, 7.691], [9.453, 0.742, 1.322], [1.034, 3.419, 3.807], [7.195, 8.07, 6.465], [2.368, 1.022, 8.338], [5.581, 6.797, 8.392], [9.052, 9.959, 7.6], [5.294, 6.571, 5.333], [3.938, 9.424, 8.217], [9.108, 8.356, 2.245], [4.717, 7.732, 3.14], [2.678, 5.98, 3.835], [2.009, 3.73, 9.267], [9.498, 9.911, 4.49], [1.958, 6.417, 9.879], [0.738, 9.533, 0.794], [3.484, 4.779, 7.194], [10.004, 1.664, 5.908], [7.881, 1.516, 9.321], [8.344, 5.642, 1.829], [8.821, 7.174, 8.513], [4.995, 8.685, 0.201], [4.938, 2.909, 5.426], [4.99, 1.708, 7.621], [7.948, 5.372, 7.155], [4.498, 10.046, 2.249], [7.264, 0.546, 5.983], [7.967, 3.126, 1.406], [0.823, 8.399, 8.745], [6.807, 8.966, 3.969], [2.577, 7.75, 1.642], [8.775, 9.233, 10.071]], "O": [[5.667, 3.996, 8.217], [7.91, 2.87, 7.036], [7.453, 4.092, 4.471], [6.025, 2.47, 3.04], [4.693, 10.242, 4.979], [8.41, 1.829, 3.772], [1.638, 8.611, 4.077], [1.256, 9.925, 6.455], [1.329, 0.845, 2.762], [0.029, 1.914, 8.653], [9.171, 4.644, 9.685], [2.032, 1.095, 4.958], [4.455, 0.876, 10.177], [3.484, 2.548, 3.14], [9.681, 4.352, 5.556], [6.747, 5.03, 10.232], [4.166, 5.031, 10.281], [2.655, 7.344, 7.274], [2.069, 4.543, 1.493], [1.503, 1.759, 0.425], [4.946, 4.808, 3.277], [8.348, 7.108, 4.227]], "Si": [[8.132, 4.166, 5.975], [2.508, 4.909, 10.435], [4.809, 3.264, 3.758], [5.173, 9.393, 3.678], [9.247, 6.667, 2.645], [7.487, 9.663, 7.01], [5.246, 10.389, 0.786], [9.585, 8.724, 8.661], [8.741, 0.85, 5.036], [1.438, 6.833, 8.342], [7.507, 10.27, 9.688], [0.29, 3.184, 5.391], [7.551, 3.046, 3.14], [7.349, 6.883, 7.653], [9.366, 5.547, 8.307], [1.841, 4.309, 7.631], [4.498, 3.393, 6.985], [4.109, 8.375, 1.679], [6.729, 7.517, 4.942], [2.048, 2.03, 3.617], [9.533, 9.475, 1.053], [8.099, 1.581, 0.709], [5.451, 5.255, 9.358], [0.702, 0.666, 1.274], [4.377, 6.225, 3.868], [1.821, 7.353, 3.138], [5.187, 8.546, 8.98], [8.48, 8.841, 3.715], [1.513, 4.915, 3.018], [8.139, 4.67, 0.563], [3.989, 0.641, 8.613], [1.474, 2.113, 9.328]]}}, "run_times": ["melt and quench on the learned potential PET-MAD-S 1.6 (with VASP's single points, to correct its pressure), 6 runs (98 to 103 atoms): 6,540 to 7,342 s each on 4 vCPUs (AMD EPYC).", "r²SCAN+rVV10 relaxation in VASP, 6 runs (98 to 103 atoms): 207 to 857 s each on 16 vCPUs (AMD EPYC, Intel Xeon).", "r²SCAN response to a field in VASP, 4 runs (98 to 103 atoms): 378 to 919 s each on 16 vCPUs (AMD EPYC, Intel Xeon).", "r²SCAN+rVV10 force constants in VASP, 4 runs (98 to 103 atoms): 370 to 567 s each on 16 vCPUs (AMD EPYC, Intel Xeon).", "r²SCAN+rVV10 elastic constants in VASP, 6 runs (98 to 103 atoms): 628 to 1,194 s each on 16 vCPUs (AMD EPYC, Intel Xeon).", "HSE06 levels in VASP, 4 runs (98 to 103 atoms): 81 to 144 s each on 16 vCPUs (AMD EPYC, Intel Xeon).", "r²SCAN optical spectrum in VASP, 4 runs (98 to 103 atoms): 361 to 680 s each on 16 vCPUs (AMD EPYC, Intel Xeon)."]}